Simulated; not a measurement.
{"formula": "Rb4InAsCl12", "space_group": "P4/mmm", "property": "spin–orbit splittings at the band edges", "method": {"name": "r²SCAN with spin–orbit coupling", "program": "dft", "known_error": "In our tests on 11 semiconductors with no atom heavier than tellurium, r²SCAN's split-off energies were typically 5% under the measured ones (in Carrier and Wei, arXiv:cond-mat/0403409), while its gaps are usually too narrow, and its spin splittings have had only one test against measurement (Sakano et al., arXiv:1205.3005)."}, "notes": ["The bands, and so the gap, were made self-consistent with spin–orbit coupling, with no atom moved.", "The crystal has an inversion, which with time reversal keeps every level twofold, so no band's spins are split."], "caution": "The crystal's structure or ground state is in some doubt; see the notes after the results.", "values": {"r²SCAN_gap_without_the_coupling_eV": 0.74, "r²SCAN_gap_with_the_coupling_eV": 0.74, "valence_top_at": "Γ", "conduction_bottom_at": "Γ", "valence_spin_splitting_meV": 0, "valence_spin_splitting_coefficient_α_eV_Å": 0, "conduction_spin_splitting_meV": 0, "conduction_spin_splitting_coefficient_α_eV_Å": 0}, "structure": {"cell": {"a": 7.097, "c": 9.693}, "sites": [["Rb", "4i", 0, 0.5, 0.2308], ["In", "1a", 0, 0, 0], ["As", "1d", 0.5, 0.5, 0.5], ["Cl", "2g", 0, 0, 0.2633], ["Cl", "2h", 0.5, 0.5, 0.2669], ["Cl", "4j", 0.2498, 0.2498, 0], ["Cl", "4k", 0.2732, 0.2732, 0.5]], "relaxed_in": "r²SCAN+rVV10", "starting_structure": "a guess, made by putting other elements into another crystal's structure, and relaxing or resizing it with learned potentials"}, "ground_state": {"method": "r²SCAN+rVV10", "program": "dft", "energy_above_hull_meV_per_atom": 0, "magnetic_order": "none"}, "notes_on_the_results": {"notes": ["Without the coupling, neither edge is a threefold level that lies clear of the other bands, so no split-off energy is given.", "The remaining notes are on the crystal's structure and ground state.", "At its size, the gap in r²SCAN+rVV10 is typically 20 to 40% too narrow, by our tests, and can be under half the real one."]}, "run_times": {"this_property": ["r²SCAN single point, 2 runs (18 atoms): 17 s (36 k-points) and 28 s (96 k-points) on 4 vCPUs (Intel Xeon).", "r²SCAN single point with band energies (18 atoms, 54 k-points, bands at 39 k-points): 10 s on 16 vCPUs (Intel Xeon).", "r²SCAN single point with band energies (18 atoms, 54 k-points, bands at 3 k-points): 20 s on 4 vCPUs (Intel Xeon).", "r²SCAN+SOC single point with band energies (18 atoms, 36 k-points, with a search for the band edges over many further k-points): 23 s on 16 vCPUs (Intel Xeon).", "Together these used 13 vCPU-minutes."]}}